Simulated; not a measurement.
{"formula": "Ca2AgZn7", "space_group": "P-4m2", "property": "relaxed structure and formation energy", "method": {"name": "r²SCAN", "program": "dft", "known_error": "On alloys and other crystals with few anions or none in our tests, it missed measured formation enthalpies by 0.05 eV per atom and volumes by 1.5% on average. Its competing phases and elements may have used any of our builds. Put on one zero, their energies agreed within 0.13 meV per atom in nine of ten, but about one magnetic run in fifty ended in another state."}, "notes": ["The hull is built from a list of measured and predicted phases of these elements, in the same method. Most of those were relaxed by a learned potential and then loosely by DFT, which in a few left the potential's cell as it was.", "In our tests the cohesive energies of 22 transition metals missed by 0.4 eV per atom on average, and a compound carries its elements' errors in proportion.", "The states at the Fermi level are averaged over about 0.1 eV.", "A label such as Zn1 counts that element's sites, in the structure's order.", "The formation energy is relative to fcc Ca, fcc Ag and hcp Zn.", "Our list of phases has no other structure of this formula, so none was compared."], "values": {"formation_energy_eV_per_atom": -0.232, "energy_above_hull_meV_per_atom": 37, "cohesive_energy_eV_per_atom": 1.97, "band_gap_eV": 0.0, "states_at_fermi_level_per_eV_per_atom": 0.45, "unenhanced_sommerfeld_coefficient_mJ_per_K2_per_mol_of_atoms": 1.07, "density_g_per_cm3": 5.67, "volume_Å3_per_atom": 18.91, "magnetic_order": "none", "dimensions_of_bonding": 3, "is_polar": false, "nearest_neighbours_Å": {"Zn–Zn": 2.47, "Ag–Zn": 2.6, "Ca–Zn": 3.18}, "neighbours": {"Ca": "14 Zn at 3.18 to 3.49 Å and 2 Ag at 3.49 Å", "Ag": "8 Zn (4 at 2.60 and 4 at 2.94 Å) and 4 Ca at 3.49 Å [distorted cuboctahedron]", "Zn1": "4 Zn at 2.60 Å, 4 Ag at 2.94 Å and 4 Ca at 3.49 Å [distorted cuboctahedron]", "Zn2 and Zn3": "8 Zn (4 at 2.53 and 4 at 2.94 Å) and 4 Ca at 3.38 Å [distorted cuboctahedron]", "Zn4": "5 Zn (1 at 2.47 and 4 at 2.53 Å) and 4 Ca at 3.18 Å", "Zn5": "3 Zn (1 at 2.47 and 2 at 2.60 Å), 2 Ag at 2.60 Å and 4 Ca at 3.19 Å"}, "lowest_mixture_of_other_formulas": [{"formula": "CaZn5", "space_group": "P6/mmm", "share_of_atoms": 0.8, "formation_energy_eV_per_atom": -0.263, "structure_is_from": "the Materials Project"}, {"formula": "Ca2Ag3Zn", "space_group": "Cm", "share_of_atoms": 0.2, "formation_energy_eV_per_atom": -0.294, "structure_is_from": "OQMD"}], "energy_above_that_mixture_meV_per_atom": 37}, "structure": {"cell": {"a": 4.159, "c": 10.93}, "sites": [["Ca", "2g", 0, 0.5, 0.2563], ["Ag", "1a", 0, 0, 0], ["Zn", "1b", 0.5, 0.5, 0], ["Zn", "1c", 0.5, 0.5, 0.5], ["Zn", "1d", 0, 0, 0.5], ["Zn", "2g", 0, 0.5, 0.6321], ["Zn", "2g", 0, 0.5, 0.8577]], "relaxed_in": "r²SCAN", "before_relaxation": {"source": "a calculated one from the Alexandria database", "space_group": "P-4m2", "cell": {"a": 4.121, "c": 11.525}, "sites": [["Ca", "2g", 0, 0.5, 0.2531], ["Ag", "1a", 0, 0, 0], ["Zn", "1b", 0.5, 0.5, 0], ["Zn", "1c", 0.5, 0.5, 0.5], ["Zn", "1d", 0, 0, 0.5], ["Zn", "2g", 0, 0.5, 0.6374], ["Zn", "2g", 0, 0.5, 0.8556]]}}, "notes_on_the_results": {"notes": ["DFT reaches this structure both by itself and after a learned potential has taken the relaxation's first steps. No distortion of lower symmetry was looked for, except any that an order of spins or orbitals brings, so the crystal may be unstable against one.", "No lower state came from starting with parallel spins."]}, "run_times": {"relaxation_and_ground_state": ["The learned potential PET-MAD, first guess at the structure, which DFT may not use (10 atoms): 13 s on 4 vCPUs (Intel Xeon).", "r²SCAN single point, 6 runs (10 atoms): from 14 s (196 k-points, light settings) to 32 s (196 k-points, spin-polarised, light settings) on 4 vCPUs (AMD EPYC), summing to 2.5 min.", "r²SCAN relaxation, 4 runs (10 atoms): from 13 s (100 k-points, 2 steps) to 70 s (196 k-points, 11 steps) on 4 vCPUs (AMD EPYC), summing to 2.3 min.", "r²SCAN relaxation (10 atoms, 432 k-points, 5 steps): 12 s on 16 vCPUs (AMD EPYC).", "r²SCAN single point with band energies (10 atoms, 256 k-points, bands at 115 k-points): 14 s on 16 vCPUs (AMD EPYC).", "Together these used 27 vCPU-minutes."]}}